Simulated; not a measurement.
{"formula": "LaZr2Zn", "space_group": "P4mm", "property": "electric field gradients and quadrupole couplings", "method": {"name": "r²SCAN", "program": "dft", "known_error": "In our tests on 74 crystals, 83 quadrupole couplings of various elements lay typically 10% from the measured ones, and within 25% four times in five, though small ones can be far off."}, "notes": ["The gradients are for atoms at rest. Vzz is the tensor's principal value of largest size. A coupling is the size of eQVzz/h, for the isotope's tabulated quadrupole moment Q (Stone, IAEA, INDC(NDS)-0833, 2021). A site's number counts its element's sites in the structure's order."], "caution": "Some of these results are doubtful; see the notes after them.", "structure": {"cell": {"a": 3.313, "c": 8.868}, "sites": [["La", "1a", 0, 0, 0], ["Zr", "1a", 0, 0, 0.4461], ["Zr", "1b", 0.5, 0.5, 0.6807], ["Zn", "1b", 0.5, 0.5, 0.2522]], "relaxed_in": "r²SCAN", "starting_structure": "a calculated one from the Alexandria database"}, "values": {"sites": {"La": {"Vzz_1e21_V_per_m2": -20.4, "asymmetry": 0.0, "Vzz_axis": "along c", "isotope": "139La", "quadrupole_coupling_size_MHz": 102, "highest_NQR_line_MHz": 21.8}, "Zr1": {"Vzz_1e21_V_per_m2": 3.49, "asymmetry": 0.0, "isotope": "91Zr", "quadrupole_coupling_size_MHz": 14.8, "highest_NQR_line_MHz": 4.45}, "Zr2": {"Vzz_1e21_V_per_m2": -0.33, "asymmetry": 0.0, "isotope": "91Zr", "quadrupole_coupling_size_MHz": 1.4, "highest_NQR_line_MHz": 0.42}, "Zn": {"Vzz_1e21_V_per_m2": -1.92, "asymmetry": 0.0, "isotope": "67Zn", "quadrupole_coupling_size_MHz": 5.65, "highest_NQR_line_MHz": 1.7}}}, "ground_state": {"method": "r²SCAN", "program": "dft", "energy_above_hull_meV_per_atom": 108, "magnetic_order": "none"}, "notes_on_the_results": {"notes": ["At Zr1, Zr2 and Zn, a coarser mesh of k-points may change the gradient by up to a quarter, or by 0.04 × 10²¹ V/m² where it is small."]}, "run_times": {"this_property": ["r²SCAN single point with electric field gradients (4 atoms, 10,368 k-points): 22 s on 16 vCPUs (AMD EPYC).", "r²SCAN single point with electric field gradients (4 atoms, 4,056 k-points): 37 s on 4 vCPUs (AMD EPYC).", "Together these used 8.3 vCPU-minutes."]}}